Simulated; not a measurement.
{"formula": "Sc5ZrZn4", "space_group": "P4/mmm", "property": "optical response and colour of a metal", "method": {"name": "r²SCAN", "program": "dft", "known_error": "In our tests on 21 metals, its reflectance near 633 nm missed the measured one by 4 percentage points in the median, but by 19 to 28 in copper, TiN and AuAl₂, and in an earlier test by 38 in VN."}, "notes": ["The spectrum is that of independent particles, without local fields or spin–orbit coupling. The free electrons' damping isn't calculated, but taken as 0.1 eV. The transitions between bands are smeared by 0.1 eV, and their lifetimes, which would smooth peaks and dips, are left out.", "A reflectance is a flat surface's at normal incidence, and the colour is that of its mirror reflection in daylight. They and ε are means over polarisations. The film is free-standing and has that mean ε, and the sunlight is AM1.5G. The sphere is far smaller than the wavelength, and a value for a range is a mean over photon energy.", "The lowest plasmon is taken as the first energy at which ε₁ rises through zero with an ε₂ under 2, or under 5 if that zero is sharp. The strongest peak of energy loss can lie far higher. Over 8 eV ε₁ often grazes zero, so the plasmon can be many eV wide, and another zero could have counted. Its energy hasn't been tested against measurement."], "structure": {"cell": {"a": 3.297, "c": 18.029}, "sites": [["Sc", "1a", 0, 0, 0], ["Sc", "2g", 0, 0, 0.1868], ["Sc", "2g", 0, 0, 0.3767], ["Zr", "1d", 0.5, 0.5, 0.5], ["Zn", "2h", 0.5, 0.5, 0.0941], ["Zn", "2h", 0.5, 0.5, 0.2808]], "relaxed_in": "r²SCAN", "starting_structure": "a calculated one from the Alexandria database"}, "values": {"unscreened_plasma_energy_of_free_electrons_eV": 3.35, "least_unscreened_plasma_energy_over_polarisations_eV": 2.03, "polarisation_of_plasmon_and_onset": "across c", "lowest_plasmon_eV": 13.74, "interband_onset_eV": null, "reflectance_percent": {"450 nm": 47, "550 nm": 48, "633 nm": 50, "650 nm": 50}, "permittivity_at_633_nm": {"ε1": 0.36, "ε2": 17}, "interband_ε2": {"0.5 eV": 56, "0.75 eV": 20, "1 eV": 21, "1.25 eV": 17, "1.5 eV": 16, "2 eV": 16, "3 eV": 12, "5 eV": 6.0}, "colour_CIELAB": {"L*": 75, "a*": 1, "b*": 1, "C*": 1}, "sunlight_absorbed_by_an_opaque_piece_percent": 46, "daylight_through_a_10_nm_film_percent": 29, "width_of_hyperbolic_range_eV": 0.0, "absorption_of_a_small_sphere_in_water_um2_per_um3": {"400 to 700 nm": 18, "700 to 1350 nm": 7.5}, "mean_interband_ε2_from_800_to_2500_nm": 22}, "ground_state": {"method": "r²SCAN", "program": "dft", "energy_above_hull_meV_per_atom": 18, "magnetic_order": "none"}, "notes_on_the_results": {"notes": ["The free electrons' plasma energy is 3.35 eV (3.8 across c and 2.0 along c). The plasmon is given for light polarised across c, where the crystal conducts best. That polarisation's ε₁ first rises through zero at 1.50 eV, but with an ε₂ of 16 that is too damped to count as a plasmon. The lowest zero that is sharp, or has little loss, is the plasmon at 13.74 eV.", "Up to 8 eV, the mean ε₂ of the transitions between bands has a local peak of 8.8 at 6.1 eV. For light polarised across c, the ε₂ of the transitions between bands is already over 1 at 0.3 eV, the lowest energy that is looked at, so no onset is given. A clear window, in which it stays under 1 just above the plasmon, is looked for only where the plasmon lies under 5 eV.", "At 633 nm, by axis, ε is 1.6 + 16i across c and −2.1 + 19i along c. Depending on the polarisation, it reflects 48% across c and 55% along c, a contrast of 7 points.", "The absorption of a small sphere of it in water has no strong, clear peak between 0.5 and 5 eV, but rises to 76 μm² per μm³ by 5 eV. The sphere's plasmon needs ε₁ near −3.5 and a small ε₂.", "From 1.84 eV to 2.41 eV, ε₁ is negative for one polarisation and positive for another, and that is the widest of several such stretches. But to count as hyperbolic it has to be larger in size than ε₂ in both, and no such range is 0.05 eV wide. Within that stretch it comes nearest at 2.12 eV, where ε is 1.7 + 15i across c and −2.0 + 15i along c."]}, "run_times": {"this_property": ["r²SCAN single point with independent-particle optics (10 atoms, 507 k-points, 147 bands, k·p interpolation between the k-points): 1.8 min on 4 vCPUs (AMD EPYC)."]}}